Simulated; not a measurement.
{"formula": "YPdAg", "space_group": "Cmcm", "property": "plasma frequency and Fermi velocity", "method": {"name": "r²SCAN", "program": "The DFT code and BoltzTraP2 26.3.1", "known_error": "In our tests on 28 metals, its plasma frequencies missed the measured ones by 13% in the median and were mostly too high, most of all in the magnets Fe and FeSn, at 1.7 and 2.6 times the measured."}, "notes": ["BoltzTraP2 interpolated the bands from 749 irreducible k-points. The sums over the Fermi surface are at 300 K, without spin–orbit coupling. The plasma frequency is Drude's, unscreened. All electrons are taken to have one mean free path λ, which isn't calculated. Correlations that make electrons heavier are left out."], "structure": {"cell": {"a": 4.529, "b": 9.576, "c": 5.651}, "sites": [["Y", "4c", 0, 0.3031, 0.25], ["Pd", "4c", 0, 0.6098, 0.25], ["Ag", "4a", 0, 0, 0]], "relaxed_in": "r²SCAN", "starting_structure": "a calculated one from the Alexandria database"}, "values": {"plasma_frequency_eV": 4.23, "rms_fermi_velocity_1e5_m_per_s": 5.44, "resistivity_times_mean_free_path_1e-16_ohm_m2": 16.9, "lowest_plasma_frequency_eV": 3.5, "highest_plasma_frequency_eV": 4.75, "resistivity_times_mean_free_path_along_best_axis_1e-16_ohm_m2": 15.1, "resistivity_times_mean_free_path_along_worst_axis_1e-16_ohm_m2": 21.2}, "ground_state": {"method": "r²SCAN", "program": "dft", "energy_above_hull_meV_per_atom": 0, "magnetic_order": "none"}, "notes_on_the_results": {"notes": ["The plasma frequency is 4.75 eV along a, 4.34 along c and 3.50 along b, with a root mean square of 4.23. On their own k-mesh, these sums have 0.47 states per eV and atom at the Fermi level.", "The resistivity times λ is 15.1 × 10⁻¹⁶ Ω m² along a, 15.7 along c and 21.2 along b, with a harmonic mean of 16.9."]}, "run_times": {"this_property": ["r²SCAN single point with band energies (6 atoms, 384 k-points, bands at 117 k-points): 17 s on 4 vCPUs (AMD EPYC).", "r²SCAN single point with band energies, 4 runs (6 atoms, 384 k-points): from 8 s (bands at 280 k-points) to 13 s (bands at 320 k-points) on 16 vCPUs (AMD EPYC), summing to 41 s.", "BoltzTraP2, band interpolation and Boltzmann transport, 3 runs (6 atoms, 4 bands): from 5 s (117 irreducible k-points) to 6 s (749 irreducible k-points) on 4 vCPUs (AMD EPYC), summing to 16 s.", "Together these used 13 vCPU-minutes."]}}